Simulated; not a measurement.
{"formula": "Cu4Ge3SiO12", "space_group": "Pmm2", "property": "Bader charges", "method": {"name": "r²SCAN+U+rVV10 (U = 3 eV on Cu), with Bader's analysis of the density", "program": "our DFT code", "known_error": "In our tests on over 100 crystals, our DFT code's and VASP's mean charges of an element differed by 0.01 e in the median, and by about 0.3 e at most, in perchlorates, where our DFT code's match a calculation with all the electrons."}, "notes": ["Sites are numbered by element in the order of the structure's list, and are given only where an element's atoms differ by 0.05 e or more.", "A Bader charge is not an oxidation state: in a salt it's usually smaller, and in an alloy it also counts how the atoms share the space.", "Our own script averages the atoms' charges, and gives any maximum of the density on a bond between two like atoms of a non-metal or metalloid to those atoms.", "The remaining notes are on the crystal's structure and ground state.", "In our tests on ten oxides and oxychlorides of divalent Cu, the gap in r²SCAN with a U missed measured ones by 0.4 eV on average, and was from 1.0 too narrow to 0.4 too wide.", "r²SCAN+U+rVV10 can choose the wrong magnetic order, or give one to a crystal that really has none."], "structure": {"cell": {"a": 2.917, "b": 16.552, "c": 4.78}, "sites": [["Cu", "2g", 0, 0.1253, 0], ["Cu", "2g", 0, 0.3766, 0.0042], ["Ge", "1c", 0.5, 0, 0.4374], ["Ge", "2h", 0.5, 0.2513, 0.5655], ["Si", "1d", 0.5, 0.5, 0.4165], ["O", "1a", 0, 0, 0.6494], ["O", "1b", 0, 0.5, 0.5904], ["O", "2g", 0, 0.2519, 0.3532], ["O", "2h", 0.5, 0.0856, 0.2254], ["O", "2h", 0.5, 0.1651, 0.7745], ["O", "2h", 0.5, 0.3362, 0.7798], ["O", "2h", 0.5, 0.4194, 0.2236]], "relaxed_in": "r²SCAN+U+rVV10 (U = 3 eV on Cu)", "starting_structure": "a calculated one from the Materials Project"}, "values": {"mean_charges_e": {"Cu": 1.27, "Ge": 2.47, "Si": 3.31, "O": -1.32}, "charges_of_unlike_sites_e": {"O1": -1.26, "O2": -1.66, "O3": -1.27, "O4": -1.24, "O5": -1.24, "O6": -1.24, "O7": -1.46}, "mean_basin_volumes_Å3": {"Cu": 10.2, "Ge": 7.5, "Si": 2.9, "O": 13.7}}, "ground_state": {"method": "r²SCAN+U+rVV10", "program": "our DFT code", "energy_above_hull_meV_per_atom": 46, "magnetic_order": "antiferromagnetic"}, "run_times": {"this_property": ["Our DFT code, r²SCAN+U+rVV10 single point with Bader charges (40 atoms, 100 k-points, spin-polarised): 90 s on 16 vCPUs (AMD EPYC)."]}}